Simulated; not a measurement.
{"formula": "V14MoIr", "space_group": "P4/mmm", "property": "Mössbauer parameters", "of": {"nucleus": "193Ir"}, "method": {"name": "r²SCAN", "program": "dft", "known_error": "These runs use the DFT code's usual PAW data, as the ground state did."}, "notes": ["The hyperfine field rests on the calculated magnetic order, leaves out its orbital and dipolar parts, which can be as large, and isn't given as a value. It has hardly been tested at this nucleus, and may be several times off.", "Spin–orbit coupling is left out, which can move the gradients at and beside Ir. In our tests it moved some heavy elements' by next to nothing, and Bi's in Bi₂Se₃ by over half.", "The gradients are those of the magnetic state, whose order, uneven filling of the orbitals or slight distortion can give a site a gradient or an asymmetry that the structure's symmetry forbids.", "The remaining notes are on the crystal's structure and ground state.", "r²SCAN can give a metal moments that are too large, or that the real one lacks, and can choose the wrong order."], "caution": "Some of these results are doubtful; see the notes after them.", "structure": {"cell": {"a": 5.98, "c": 5.988}, "sites": [["V", "1a", 0, 0, 0], ["V", "1c", 0.5, 0.5, 0], ["V", "2e", 0, 0.5, 0.5], ["V", "2f", 0, 0.5, 0], ["V", "8r", 0.2499, 0.2499, 0.2477], ["Mo", "1b", 0, 0, 0.5], ["Ir", "1d", 0.5, 0.5, 0.5]], "relaxed_in": "r²SCAN", "starting_structure": "a guess, made by putting other elements into another crystal's structure, and relaxing or resizing it with learned potentials"}, "values": {"sites": {"Ir": {"isomer_shift_mm_per_s": 2.14, "quadrupole_splitting_mm_per_s": -0.07, "contact_hyperfine_field_T": null}}}, "ground_state": {"method": "r²SCAN", "program": "dft", "energy_above_hull_meV_per_atom": 11, "magnetic_order": "ferromagnetic"}, "notes_on_the_results": {"notes": ["The parameters are for atoms at rest. Velocities are for the γ ray of 73 keV. The splitting has the sign of eQVzz, for the ground level's tabulated quadrupole moment Q of +751 mb (Stone, IAEA, INDC(NDS)-0833, 2021).", "At Ir, a coarser mesh of k-points changes the quadrupole splitting by 0.02 mm/s.", "So its gradient, in 10²¹ V/m², isn't given as a value: Vzz = −0.46 along c and η = 0.", "At Ir the calculation gives a contact hyperfine field of −13.1 T, counted as positive along the crystal's net spin moment.", "By Löwdin's projections in the DFT code, Ir's d orbitals hold 7.88 electrons, and dxy + dx²−y² − (dxz + dyz)/2 − dz² is +0.01, with z along the axis of Vzz. These counts move charge from anions to cations, so they compare only between sites with like neighbours, and to about 0.03 electron. A positive imbalance makes Vzz more positive, but uneven p orbitals, which aren't counted, often outweigh it.", "The isomer shift is against Ir metal, from the density at the nucleus by a straight line that is fitted to the measured shifts of 7 sites. So few sites make the known error itself unsure, and five of them are complex ions, which we calculated in salts of our own choice."]}, "run_times": {"this_property": ["r²SCAN single point with electric field gradients (16 atoms, 864 k-points, spin-polarised): 61 s on 16 vCPUs (Intel Xeon).", "r²SCAN single point with electric field gradients on a coarser k-mesh as a check (16 atoms, 432 k-points, spin-polarised): 3.2 min on 4 vCPUs (Intel Xeon).", "r²SCAN single point (16 atoms, 1,008 k-points, spin-polarised): 2.1 min on 16 vCPUs (AMD EPYC).", "Together these used 63 vCPU-minutes."]}}